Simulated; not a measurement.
{"formula": "BaMg5As4", "space_group": "P-3m1", "property": "Raman spectrum", "method": {"name": "harmonic modes at Γ, from force constants, Born charges and Raman tensors by perturbation theory in r²SCAN, with Placzek's formula for a powder's areas at 532 nm and 300 K, off resonance", "program": "The DFT code, with our own scripts for the modes, their symmetries and their areas", "known_error": "In our tests on 40 insulators, half of 110 measured Raman lines were met within 1.4%, and nine in ten within 7%; the line of largest area was the one that is measured strongest in 8 of 10 crystals (whose spectra we took from memory), and no efficiency was set against a measured one."}, "notes": ["Strongest means of largest area. Widths aren't calculated, and a narrow line may stand taller.", "Only a few kinds of bond are examined in naming a mode's motion, so it may also stretch others.", "The remaining notes are on the crystal's structure and ground state.", "The gap in r²SCAN is typically 20 to 30% too narrow, by our tests."], "caution": "Some of these results are doubtful; see the notes after them.", "values": {"lines_allowed_by_symmetry": 8, "strongest_line_cm-1": 291, "strongest_line_percent_of_area": 30, "strongest_line_efficiency_1e-9_per_cm_per_sr": 840, "total_efficiency_1e-9_per_cm_per_sr": 2800, "lines": [{"frequency_cm-1": 60, "symmetry": "Eg", "area_percent_of_strongest": 3, "kinetic_energy_and_motion": "As 77%, Mg 23%"}, {"frequency_cm-1": 103, "symmetry": "A1g", "area_percent_of_strongest": 62, "kinetic_energy_and_motion": "As 77%, Mg 23%"}, {"frequency_cm-1": 107, "symmetry": "Eg", "area_percent_of_strongest": 91, "kinetic_energy_and_motion": "As 86%"}, {"frequency_cm-1": 167, "symmetry": "A1g", "area_percent_of_strongest": 54, "kinetic_energy_and_motion": "As 99%"}, {"frequency_cm-1": 245, "symmetry": "A1g", "area_percent_of_strongest": 22, "kinetic_energy_and_motion": "Mg 98%; stretches Mg–As"}, {"frequency_cm-1": 253, "symmetry": "Eg", "area_percent_of_strongest": 4, "kinetic_energy_and_motion": "Mg 78%, As 22%; stretches Mg–As"}, {"frequency_cm-1": 275, "symmetry": "Eg", "area_percent_of_strongest": "<1", "kinetic_energy_and_motion": "Mg 84%, As 16%; stretches Mg–As"}, {"frequency_cm-1": 291, "symmetry": "A1g", "area_percent_of_strongest": 100, "kinetic_energy_and_motion": "Mg 78%, As 22%; stretches Mg–As"}], "optical_modes_by_where_symmetry_allows_them": {"Raman": "4A1g + 4Eg", "infrared": "5A2u + 5Eu"}, "mean_electronic_permittivity": 8.5}, "structure": {"cell": {"a": 4.373, "c": 14.499}, "sites": [["Ba", "1a", 0, 0, 0], ["Mg", "1b", 0, 0, 0.5], ["Mg", "2d", "1/3", "2/3", 0.2051], ["Mg", "2d", "1/3", "2/3", 0.6627], ["As", "2d", "1/3", "2/3", 0.3931], ["As", "2d", "1/3", "2/3", 0.8507]], "relaxed_in": "r²SCAN", "starting_structure": "a calculated one, made by putting other elements into a structure from the Materials Project or the Crystallography Open Database and relaxing it with the learned potential PET-OMat"}, "ground_state": {"method": "r²SCAN", "program": "dft", "energy_above_hull_meV_per_atom": 27, "magnetic_order": "none"}, "notes_on_the_results": {"notes": ["The line at 107 cm⁻¹ is 91% as strong as the strongest, so a small error could make them change places.", "In the vibration at 291 cm⁻¹, with the largest move of an atom taken as 0.1 Å, the first-order changes of length include −0.09 to +0.12 Å for Mg–As (2.65 to 2.96 Å long, and changing most at 2.73) and +0.02 Å for Ba–As (3.33 Å long).", "For the three strongest lines, the sites with at least 15% of the kinetic energy are: Mg2 (57%) and Mg3 (21%) in the A1g line at 291 cm⁻¹; As2 (49%) and As1 (37%) in the Eg line at 107 cm⁻¹; As2 (40%) and As1 (37%) in the A1g line at 103 cm⁻¹. An element's sites are numbered in the structure's order.", "With a least direct gap of only 1.63 eV in r²SCAN, the Raman strengths are rough, and in our test a gap of 1.2 eV gave ZnO the wrong strongest line. They grow fast as a gap narrows, so any error in the gap shows in them, and a laser of 2.33 eV that is near the real gap, or above it, gives other strengths, by resonance.", "A separate calculation of its harmonic spectrum, by frozen waves, found no imaginary mode at its own wavevectors."]}, "run_times": {"this_property": ["r²SCAN DFPT Γ-point phonons, permittivity and Born charges with their ground state (10 atoms, 72 k-points, 300-point k-mesh for the density and further k-points of its own for the field's response): 47 s on 16 vCPUs (AMD EPYC).", "r²SCAN DFPT Raman tensors and χ⁽²⁾ with their ground state (10 atoms, 72 k-points, 576-point k-mesh for the density and further k-points of its own for the field's response): 6.7 min on 16 vCPUs (Intel Xeon).", "Together these used 2.0 vCPU-hours."]}}